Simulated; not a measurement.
{"formula": "Sc2GaAl2", "space_group": "Amm2", "property": "electric field gradients and quadrupole couplings", "method": {"name": "r²SCAN", "program": "dft", "known_error": "In our tests on 74 crystals, 83 quadrupole couplings of various elements lay typically 10% from the measured ones, and within 25% four times in five, though small ones can be far off."}, "notes": ["The gradients are for atoms at rest. Vzz is the tensor's principal value of largest size. A coupling is the size of eQVzz/h, for the isotope's tabulated quadrupole moment Q (Stone, IAEA, INDC(NDS)-0833, 2021). A site's number counts its element's sites in the structure's order."], "caution": "Some of these results are doubtful; see the notes after them.", "values": {"sites": {"Sc1": {"Vzz_1e21_V_per_m2": -1.56, "asymmetry": 0.16, "isotope": "45Sc", "quadrupole_coupling_size_MHz": 8.29, "highest_NQR_line_MHz": 1.77}, "Sc2": {"Vzz_1e21_V_per_m2": -1.87, "asymmetry": 0.46, "isotope": "45Sc", "quadrupole_coupling_size_MHz": 9.97, "highest_NQR_line_MHz": 2.09}, "Ga": {"Vzz_1e21_V_per_m2": 5.87, "asymmetry": 0.38, "isotope": "69Ga", "quadrupole_coupling_size_MHz": 24.3, "highest_NQR_line_MHz": 12.4}, "Al1": {"Vzz_1e21_V_per_m2": -2.32, "asymmetry": 0.14, "Vzz_axis": "along b", "isotope": "27Al", "quadrupole_coupling_size_MHz": 8.22, "highest_NQR_line_MHz": 2.46}, "Al2": {"Vzz_1e21_V_per_m2": 1.1, "asymmetry": 0.01, "Vzz_axis": "along a", "isotope": "27Al", "quadrupole_coupling_size_MHz": 3.91, "highest_NQR_line_MHz": 1.17}}}, "structure": {"cell": {"a": 3.148, "b": 4.28, "c": 13.643}, "sites": [["Sc", "2a", 0, 0, 0], ["Sc", "2a", 0, 0, 0.2294], ["Ga", "2b", 0.5, 0, 0.4165], ["Al", "2b", 0.5, 0, 0.6153], ["Al", "2b", 0.5, 0, 0.815]], "relaxed_in": "r²SCAN", "starting_structure": "a calculated one from the Alexandria database"}, "ground_state": {"method": "r²SCAN", "program": "dft", "energy_above_hull_meV_per_atom": 38, "magnetic_order": "none"}, "notes_on_the_results": {"notes": ["By Löwdin's projections, Al1's p orbital along the axis of Vzz holds 1.00 electrons, and the two across it 0.74 each on average; Al2's p orbital along the axis of Vzz holds 0.79 electrons, and the two across it 0.80 each on average. These counts move charge from anions to cations, so they compare only between sites with like neighbours, and to about 0.03 electron. In our tests such counts followed large changes of a gradient, but not always those of about 10%.", "At Sc1, Sc2 and Ga, a coarser mesh of k-points may change the gradient by up to a quarter, or by 0.04 × 10²¹ V/m² where it is small."]}, "run_times": {"this_property": ["r²SCAN single point with electric field gradients (5 atoms, 4,160 k-points): 19 s on 16 vCPUs (AMD EPYC).", "r²SCAN single point with electric field gradients (5 atoms, 1,950 k-points): 28 s on 4 vCPUs (AMD EPYC).", "r²SCAN single point (5 atoms, 936 k-points): 21 s on 4 vCPUs (AMD EPYC).", "Together these used 8.3 vCPU-minutes."]}}